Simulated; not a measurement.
{"formula": "BaSr2VF8", "space_group": "P2/m", "property": "band gap", "method": {"name": "HSE06, without phonons or spin–orbit coupling", "program": "dft", "known_error": "In our tests on 44 magnetic insulators of 3d metals, HSE06 missed the measured gap, mostly an edge of absorption, by 0.7 eV on average, and was usually too wide."}, "notes": ["Whether the gap is direct is judged in the zone of the magnetic cell, which is twice as large as the crystal's primitive cell and folds its bands.", "Excitations within a partly filled d shell can absorb light far below this gap.", "The remaining notes are on the crystal's structure and ground state.", "r²SCAN+U can choose the wrong magnetic order, or give one to a crystal that really has none."], "structure": {"cell": {"a": 4.273, "b": 7.928, "c": 5.658, "beta": 95.15}, "sites": [["Ba", "1a", 0, 0, 0], ["Sr", "2l", 0.5, 0.2683, 0.5], ["V", "1b", 0, 0.5, 0], ["F", "2m", 0.4807, 0, 0.7329], ["F", "2n", 0.4207, 0.5, 0.2256], ["F", "4o", 0.0424, 0.286, 0.7572]], "relaxed_in": "r²SCAN+U (U = 1 eV on V)", "starting_structure": "a calculated one from the Alexandria database"}, "values": {"band_gap_eV": 3.51, "gap_type": "indirect, but nearly direct", "least_direct_gap_eV": 3.53, "sizes_of_the_largest_moments_within_atomic_spheres_μB": {"V": 2.32}}, "ground_state": {"method": "r²SCAN+U", "program": "dft", "energy_above_hull_meV_per_atom": 83, "band_gap_eV": 2.52, "magnetic_order": "antiferromagnetic"}, "run_times": {"this_property": ["HSE06 single point with band energies (24 atoms, 3×3×3 k-mesh, bands at 7 k-points, spin-polarised): 59 s on 16 vCPUs (AMD EPYC)."]}}